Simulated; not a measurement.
{"formula": "Mg2Ni3Rh", "space_group": "R-3m", "property": "surface energy and work function", "of": {"face": "(0 1 -1 2)", "terminations": ["2 Ni, with Mg at 0.87 Å beneath it as cut", "Mg, with NiRh at 0.85 Å beneath it as cut"]}, "method": {"name": "r²SCAN on a slab", "program": "dft", "known_error": "In our r²SCAN tests on four faces of Fe and Ni, work functions were 0.25 to 1.0 eV too low, and Fe's mean surface energy matched measurement; other magnets' are untested."}, "notes": ["The slab was started in the crystal's magnetic order, and no other was tried at the face.", "The surface stress is rough: in our test on one face of a metal, it went from 0.8 to 1.9 N/m with the mesh and the thickness.", "The slab's two sides differ, so its energy and stress are their means, and any pair of numbers is in the order of the terminations.", "The slab is bare and stoichiometric. A learned potential (PET-OMat) chose its cut and starting positions, from which r²SCAN relaxed it, with its middle held. A reconstruction may have been missed, and no other thickness was tried."], "caution": "The crystal's structure or ground state is in some doubt; see the notes after the results.", "values": {"mean_surface_energy_J_per_m2": 1.8, "work_function_eV": [4.33, 3.81], "mean_tensile_surface_stress_averaged_over_directions_N_per_m": 1.6, "outer_atoms_move_out_from_slab_middle_A": [{"Ni": -0.11}, {"Mg": -0.13}]}, "structure": {"cell": {"a": 4.774, "c": 12.324}, "sites": [["Mg", "6c", 0, 0, 0.3762], ["Ni", "9d", 0.5, 0, 0.5], ["Rh", "3a", 0, 0, 0]], "relaxed_in": "r²SCAN", "starting_structure": "a calculated one from the Alexandria database", "slab": {"atoms": 18, "thickness_A": 10.3, "surface_cell": {"a": 4.77, "b": 4.95, "gamma": 90.0}}}, "ground_state": {"method": "r²SCAN", "program": "dft", "energy_above_hull_meV_per_atom": 29, "magnetic_order": "ferromagnetic", "kind_of_order_is_decided_in_this_method": false}, "notes_on_the_results": {"notes": ["The cut breaks 33.9 Mg–Ni (2.83 to 2.93 Å), 8.5 Mg–Mg (2.95 Å), 8.5 Mg–Rh (2.81 Å), 8.5 Ni–Ni (2.39 Å) and 8.5 Ni–Rh (2.47 Å) bonds per nm², for the two new faces together.", "Another cut of this face gives 1.79 J/m².", "The remaining notes are on the crystal's structure and ground state.", "The crystal lies 29 meV per atom above another structure of this formula, one built by analogy with a form of Mg₂Ni₃Al, in space group P6_3/mmc.", "The magnetic order is undecided, since the lowest states are too close to rank with confidence. DFT often gives a metal weak moments that the real one lacks, so this one's may not be real."]}, "run_times": {"this_property": ["The learned potential PET-OMat, first guess at the structure, which DFT may not use (6 atoms): 8 s on 4 vCPUs (AMD EPYC).", "The learned potential PET-OMat, screening and relaxations of candidate slabs, 4 runs (at most 96 atoms): from 35 s (1 face) to 3.0 min (12 faces) on 16 vCPUs, summing to 5.0 min.", "r²SCAN relaxation in a fixed cell, 6 runs (spin-polarised, cell with vacuum, 4 steps): from 20 s (18 atoms, 64 k-points) to 2.2 min (36 atoms, 40 k-points) on 16 vCPUs, summing to 8.1 min.", "r²SCAN single point, 18 runs (spin-polarised): from 29 s (6 atoms, 2,304 k-points) to 2.5 min (36 atoms, 84 k-points, cell with vacuum) on 16 vCPUs (AMD EPYC), summing to 23 min.", "Together these used 9.7 vCPU-hours.", "These runs were for 6 cuts of its faces together."]}}